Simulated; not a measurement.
{"formula": "Tl2SeO4", "space_group": "Pnma", "property": "band gap", "method": {"name": "HSE06, without phonons or spin–orbit coupling, but for the values that name the coupling", "program": "dft", "known_error": "In our tests on 56 compounds of Tl, Pb or Bi, HSE06 without spin–orbit coupling missed the measured gap by 0.5 eV on average, and was usually too wide."}, "notes": ["HSE06's band edges were sought on its k-mesh, at points where the ground state's bands lie at or near their edges, and where its own levels pointed to a narrower gap. So a place that symmetry doesn't fix is usually taken from those bands, and is only rough.", "The change that spin–orbit coupling makes to the gap is from HSE06 made self-consistent with it.", "HSE06's band edges weren't searched for again with the coupling, so its gap with that may really be narrower.", "In our tests on 16 gaps under 4 eV, HSE06 with the coupling was 0.2 eV narrower than measured on average, and it can be 1 eV narrower in an ionic crystal.", "Coordinates of k are in the reciprocal axes of the conventional cell."], "caution": "The crystal's structure or ground state is in some doubt; see the notes after the results.", "structure": {"cell": {"a": 8.008, "b": 5.874, "c": 11.257}, "sites": [["Tl", "4c", 0.0153, 0.25, 0.2226], ["Tl", "4c", 0.3252, 0.25, 0.9186], ["Se", "4c", 0.2933, 0.25, 0.5712], ["O", "4c", 0.2537, 0.25, 0.4265], ["O", "4c", 0.4953, 0.25, 0.5982], ["O", "8d", 0.2077, 0.0176, 0.6277]], "relaxed_in": "r²SCAN", "starting_structure": "a measured one from the Crystallography Open Database"}, "values": {"band_gap_eV": 4.56, "gap_type": "indirect", "valence_top_at": "near k = (0.36, 0, 0)", "conduction_bottom_at": "near k = (0.5, 0.33, 0)", "least_direct_gap_eV": 4.6, "least_direct_gap_at": "near k = (0.36, 0, 0)", "band_gap_with_spin_orbit_eV": 4.37, "least_direct_gap_with_spin_orbit_eV": 4.44}, "ground_state": {"method": "r²SCAN", "program": "dft", "energy_above_hull_meV_per_atom": 0, "band_gap_eV": 3.82, "band_gap_with_spin_orbit_eV": 3.63, "magnetic_order": "none"}, "notes_on_the_results": {"notes": ["The remaining notes are on the crystal's structure and ground state.", "The ground state's band edges weren't searched for again with spin–orbit coupling, so its gap with that may be too wide."]}, "run_times": {"this_property": ["HSE06 single point with band energies, 2 runs (28 atoms): 21 s (18 k-points, bands at 8 k-points) and 23 s (8 k-points, bands at 2 k-points) on 16 vCPUs (AMD EPYC).", "HSE06+SOC single point with band energies (28 atoms, 8 k-points, bands at 2 k-points): 99 s on 32 vCPUs (AMD EPYC).", "Together these used 65 vCPU-minutes."]}}